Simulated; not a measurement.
{"material": "P6/mmm YB₂(11-20) on I4/mcm Ta₂B(001)", "family": "joints between two conductors", "design": {"substrate": "Ta2B", "film": "YB2", "fit": 1}, "method": "One abrupt interface between two stoichiometric slabs in vacuum, at 0 K, with the film strained to the substrate. Indices are on the axes of each space group's standard setting. Each crystal was relaxed beforehand in r²SCAN+rVV10 in VASP. The learned potential PET-MAD ranked its faces and endings, and with D3 chose the arrangement, and but for magnetic metals and some other magnets set the film's thinning and inner displacements and each slab's far face, which DFT holds as they are. r²SCAN+rVV10 in our DFT code (PAW, 480 eV, dipole correction) relaxed up to 6 Å on each side of the interface, and the same atoms of each slab alone, for up to three pairs of endings. The values are those of the pair with the highest work of separation less the cost of its two cuts, which is the potential's less what the bare slabs gain in DFT.", "check_against_measurements": {"summary": "The works were compared with published values for 30 pairs. The 6 pairs of solid elements, whose values rest on estimated surface energies, were 0.27 J/m² off (root mean square), but the 24 of a metal on a carbide, nitride or boride, mostly measured as liquid drops and then raised by 28% (the median by which the solid metals' calculated surface energies exceed their liquids' measured surface tensions), were 1.3 J/m² too high on average, and their differences hardly beat predicting none (1.15 against 1.26 J/m²). The work functions of 41 faces, nearly all of elements, were 0.31 eV off, and 0.11 eV too low on average. Works between other compounds, and the distance, are unchecked. About a fifth of the library was added after this comparison: most of its magnets, ordered alloys and semimetals, every crystal of over 24 atoms, and those with Pr, Nd or a noble gas.", "properties": {"work of separation": {"bar": "missed, with an error in a change of 1.18 J/m², against a bar of 0.45 and 1.44 for predicting no change", "least_change_taken_as_resolved": "1.45 J/m²"}, "contact potential": {"bar": "missed, with an error in a change of 0.41 eV, against a bar of 0.30 and 0.82 for predicting no change", "least_change_taken_as_resolved": "0.45 eV"}}}, "warnings": ["Nothing tests how far the two crystals would react in time, or whether this interface could be grown. Other faces, endings or oxygen contents can give very different values."], "caution": "Some of these results are doubtful; see the notes after them.", "substrate": {"formula": "Ta2B", "space_group": "I4/mcm", "lattice_lengths_A": [5.768, 5.768, 4.861], "face": "(001)", "cells_in_the_ending": 1, "outer_planes_before_relaxing": "Ta₄, B₂ at 1.2 Å, Ta₄ at 2.4 Å", "on_the_relaxed_bare_face": "each element's outermost atom lies at a depth of 0.0 Å for Ta and 1.1 Å for B", "bare_work_function_eV": 5.03}, "film": {"formula": "YB2", "space_group": "P6/mmm", "lattice_lengths_A": [3.296, 3.296, 3.86], "face": "(11-20)", "cells_in_the_ending": 1, "outer_planes_before_relaxing": "YB₂, YB₂ at 1.6 Å", "on_the_relaxed_bare_face": "each element's outermost atom lies at a depth of 0.0 Å for Y and 0.4 Å for B", "note": "The lattice lengths are the unstrained crystal's, and the bare levels the strained film's.", "bare_work_function_eV": 3.04}, "fit": "3 cells of YB₂(11-20) on 2 of Ta₂B(001), with [1-100] along [010], in 66.5 Å² and 123 atoms; the film is strained by +1.1% and −0.4% in the plane and +0.0% along its normal", "values": {"work_of_separation_J_per_m2": 3.56, "shortest_distance_across_A": 2.22, "contact_potential_eV": -1.99}, "standard_errors": {"work_of_separation_J_per_m2": 0.07, "contact_potential_eV": 0.11, "shortest_distance_across_A": 0.24}, "definitions": {"work_of_separation_J_per_m2": "The energy to part the interface into two relaxed slabs, with the film still strained.", "shortest_distance_across_A": "The shortest distance between an atom of the substrate and one of the film.", "contact_potential_eV": "The film's work function less the substrate's, on the bare faces that join.", "standard_errors": "Rough allowances for tied endings, a field in a slab, charge in r²SCAN's bands or a semimetal's gap on the k-mesh. They aren't statistical, and leave out the method's own error."}, "search": ["the learned potential PET-MAD, with D3's dispersion, relaxed 30 placings of 3 pairs of endings, and has a work of separation of 3.87 J/m² for this one", "Ta₂B ends, before relaxing and in one cell of its face, in Ta₄, B₂ at 1.2 Å, Ta₄ at 2.4 Å", "YB₂ ends, before relaxing and in one cell of its face, in YB₂, YB₂ at 1.6 Å"], "other_endings": ["in the same DFT with Ta₂B ending in B, Ta₄ at 1.2 Å, B₂ at 2.4 Å (the cut goes through a plane of B₂, and leaves it partly filled, with B), which ranks 0.13 J/m² behind: contact potential −2.20 eV and work of separation 3.41 J/m², with a bare work function of 5.24 eV for Ta₂B and B–B nearest across (its joined cell's furthest atom, of B, moved 0.52 Å)", "in the same DFT with Ta₂B ending in B₂, Ta₄ at 1.2 Å, B₂ at 2.4 Å, which ranks 0.14 J/m² behind: contact potential −2.45 eV and work of separation 3.41 J/m², with a bare work function of 5.49 eV for Ta₂B and B–B nearest across (its joined cell's furthest atom, of B, moved 0.51 Å; less sure, for the start of a reaction or of mixing)", "another pair of endings ties with the first, in this ranking or in the potential's alone, so its values could have come first"], "bonding": "shortest distance across 2.22 Å (B–Ta, the film's atom first); contacts within 1.17 times their covalent radii and 0.7 Å of both atoms' shortest: B–Ta 21.0 per nm² at 2.22–2.77 Å, Y–Ta 9.0 per nm² at 2.81–3.04 Å, Y–B 1.5 per nm² at 3.11 Å", "structure": {"cell_A": [[5.768, 0.0, 0.0], [0.0, 11.536, 0.0], [0.0, 0.0, 35.84]], "symbols": "B B Ta Ta Ta Ta B B Ta Ta Ta Ta B B Ta Ta Ta Ta B B Ta Ta Ta Ta B B Ta Ta Ta Ta B B Ta Ta Ta Ta B B Ta Ta Ta Ta B B Ta Ta Ta Ta B B Ta Ta Ta Ta B B Ta Ta Ta Ta Y B B Y B B Y B B Y B B Y B B Y B B Y B B Y B B Y B B Y B B Y B B Y B B Y B B Y B B Y B B Y B B Y B B Y B B Y B B Y B B Y B B", "substrate_atoms": 60, "positions_from_the_learned_potential_A": [[2.89, 2.88, 6.65], [0.0, 0.0, 6.66], [1.91, 0.98, 7.29], [3.87, 4.79, 7.29], [4.79, 1.91, 7.29], [0.98, 3.87, 7.29], [0.0, 11.53, 8.48], [2.89, 2.88, 8.48], [4.8, 3.85, 9.73], [0.97, 1.92, 9.73], [1.92, 4.8, 9.73], [3.86, 0.97, 9.73], [2.88, 2.88, 10.98], [0.0, 11.54, 10.98], [1.94, 0.97, 12.17], [3.82, 4.8, 12.15], [4.79, 1.94, 12.16], [0.98, 3.82, 12.16], [0.0, 11.53, 13.21], [2.89, 2.88, 13.55], [4.87, 3.9, 14.56], [0.94, 1.84, 14.6], [1.88, 4.85, 14.57], [3.89, 0.91, 14.59], [2.89, 2.89, 15.47], [5.74, 0.06, 16.09], [2.11, 1.04, 17.18], [3.73, 4.8, 16.97], [4.71, 2.16, 16.86], [1.22, 3.7, 17.0], [2.89, 8.65, 6.65], [0.0, 5.77, 6.66], [1.91, 6.75, 7.29], [3.87, 10.56, 7.29], [4.79, 7.68, 7.29], [0.98, 9.63, 7.29], [0.0, 5.77, 8.48], [2.89, 8.65, 8.48], [4.8, 9.62, 9.73], [0.97, 7.68, 9.73], [1.92, 10.57, 9.73], [3.86, 6.74, 9.73], [2.88, 8.65, 10.98], [0.0, 5.77, 10.98], [1.94, 6.75, 12.17], [3.82, 10.56, 12.17], [4.79, 7.72, 12.16], [0.98, 9.59, 12.17], [0.0, 5.77, 13.19], [2.88, 8.65, 13.57], [4.84, 9.67, 14.61], [0.92, 7.63, 14.6], [1.88, 10.62, 14.61], [3.89, 6.69, 14.57], [2.87, 8.64, 15.67], [0.04, 5.71, 16.04], [1.9, 6.88, 17.19], [3.8, 10.37, 17.2], [4.71, 7.6, 16.95], [1.01, 9.67, 16.96], [5.71, 4.73, 29.19], [3.66, 6.65, 28.76], [1.99, 6.65, 28.77], [2.82, 4.73, 27.32], [0.87, 6.65, 27.41], [4.78, 6.65, 27.41], [5.71, 4.73, 25.74], [3.79, 6.65, 25.67], [1.86, 6.65, 25.68], [2.82, 4.73, 24.06], [0.91, 6.65, 24.06], [4.74, 6.65, 24.06], [5.71, 4.74, 22.44], [3.75, 6.64, 22.4], [1.87, 6.64, 22.44], [2.8, 4.61, 20.56], [0.93, 6.6, 20.87], [4.67, 6.62, 20.83], [5.61, 4.82, 19.2], [3.62, 6.6, 19.01], [1.77, 6.63, 19.39], [5.71, 8.57, 29.19], [3.66, 10.5, 28.76], [1.99, 10.49, 28.77], [2.82, 8.57, 27.32], [0.87, 10.49, 27.41], [4.78, 10.49, 27.41], [5.71, 8.57, 25.74], [3.79, 10.49, 25.67], [1.86, 10.49, 25.68], [2.82, 8.57, 24.06], [0.91, 10.49, 24.06], [4.74, 10.49, 24.06], [5.71, 8.57, 22.43], [3.78, 10.5, 22.45], [1.9, 10.51, 22.4], [2.81, 8.58, 20.61], [0.97, 10.55, 20.82], [4.69, 10.54, 20.89], [5.7, 8.59, 19.36], [3.83, 10.52, 19.42], [2.01, 10.6, 19.04], [5.71, 0.88, 29.19], [3.66, 2.81, 28.76], [1.99, 2.8, 28.77], [2.82, 0.88, 27.32], [0.87, 2.8, 27.41], [4.78, 2.8, 27.41], [5.71, 0.88, 25.74], [3.79, 2.8, 25.67], [1.86, 2.8, 25.68], [2.82, 0.88, 24.06], [0.91, 2.8, 24.06], [4.74, 2.8, 24.06], [5.72, 0.86, 22.45], [3.8, 2.81, 22.42], [1.86, 2.8, 22.42], [2.82, 0.99, 20.63], [0.81, 2.78, 20.8], [4.86, 2.8, 21.04], [5.63, 0.77, 19.16], [3.13, 2.86, 18.48], [1.59, 2.72, 19.15]], "relaxed_positions_A": [[2.89, 2.88, 6.65], [0.0, 0.0, 6.66], [1.91, 0.98, 7.29], [3.87, 4.79, 7.29], [4.79, 1.91, 7.29], [0.98, 3.87, 7.29], [0.0, 11.53, 8.48], [2.89, 2.88, 8.48], [4.8, 3.85, 9.73], [0.97, 1.92, 9.73], [1.92, 4.8, 9.73], [3.86, 0.97, 9.73], [2.88, 2.88, 10.98], [0.0, 11.54, 10.98], [1.95, 0.97, 12.15], [3.83, 4.8, 12.15], [4.8, 1.94, 12.16], [0.97, 3.82, 12.14], [0.01, 11.53, 13.27], [2.89, 2.88, 13.54], [4.85, 3.87, 14.56], [0.94, 1.87, 14.58], [1.89, 4.84, 14.56], [3.88, 0.92, 14.59], [2.89, 2.88, 15.52], [5.75, 0.05, 16.1], [2.12, 1.04, 17.13], [3.75, 4.83, 16.96], [4.74, 2.17, 16.88], [1.21, 3.74, 17.0], [2.89, 8.65, 6.65], [0.0, 5.77, 6.66], [1.91, 6.75, 7.29], [3.87, 10.56, 7.29], [4.79, 7.68, 7.29], [0.98, 9.63, 7.29], [0.0, 5.77, 8.48], [2.89, 8.65, 8.48], [4.8, 9.62, 9.73], [0.97, 7.68, 9.73], [1.92, 10.57, 9.73], [3.86, 6.74, 9.73], [2.88, 8.65, 10.98], [0.0, 5.77, 10.98], [1.94, 6.73, 12.14], [3.83, 10.58, 12.15], [4.8, 7.71, 12.15], [0.97, 9.6, 12.16], [0.0, 5.78, 13.25], [2.88, 8.66, 13.44], [4.82, 9.65, 14.58], [0.94, 7.67, 14.56], [1.9, 10.6, 14.59], [3.86, 6.71, 14.55], [2.87, 8.64, 15.74], [0.02, 5.73, 15.97], [1.88, 6.84, 17.14], [3.8, 10.38, 17.16], [4.72, 7.62, 16.91], [0.99, 9.64, 16.94], [5.68, 4.69, 29.19], [3.63, 6.61, 28.76], [1.96, 6.61, 28.77], [2.79, 4.69, 27.32], [0.84, 6.61, 27.41], [4.75, 6.61, 27.41], [5.68, 4.69, 25.74], [3.76, 6.61, 25.67], [1.83, 6.61, 25.68], [2.79, 4.69, 24.06], [0.88, 6.61, 24.06], [4.71, 6.61, 24.06], [5.68, 4.71, 22.44], [3.71, 6.6, 22.41], [1.85, 6.6, 22.44], [2.78, 4.59, 20.57], [0.93, 6.57, 20.86], [4.63, 6.58, 20.82], [5.57, 4.77, 19.23], [3.62, 6.57, 19.0], [1.76, 6.6, 19.34], [5.68, 8.54, 29.19], [3.63, 10.46, 28.76], [1.96, 10.45, 28.77], [2.79, 8.53, 27.32], [0.84, 10.45, 27.41], [4.75, 10.45, 27.41], [5.68, 8.53, 25.74], [3.76, 10.45, 25.67], [1.83, 10.45, 25.68], [2.79, 8.53, 24.06], [0.88, 10.45, 24.06], [4.71, 10.45, 24.06], [5.68, 8.53, 22.43], [3.75, 10.46, 22.46], [1.88, 10.47, 22.42], [2.78, 8.53, 20.63], [0.95, 10.51, 20.83], [4.65, 10.49, 20.88], [5.68, 8.55, 19.38], [3.8, 10.45, 19.39], [2.01, 10.55, 19.02], [5.68, 0.84, 29.19], [3.63, 2.77, 28.76], [1.96, 2.76, 28.77], [2.79, 0.84, 27.32], [0.84, 2.76, 27.41], [4.75, 2.76, 27.41], [5.68, 0.84, 25.74], [3.76, 2.76, 25.67], [1.83, 2.76, 25.68], [2.79, 0.84, 24.06], [0.88, 2.76, 24.06], [4.71, 2.76, 24.06], [5.7, 0.82, 22.44], [3.76, 2.76, 22.42], [1.84, 2.76, 22.41], [2.79, 0.94, 20.61], [0.8, 2.74, 20.78], [4.82, 2.76, 21.02], [5.64, 0.68, 19.15], [3.17, 2.84, 18.5], [1.58, 2.7, 19.11]], "largest_force_eV_per_A": 0.053}, "notes_on_the_results": {"warnings": ["The crystals have begun to react or mix, and the values include that. These atoms have lost at least half of their shortest bonds to their own crystal, and are bonded to the other: 1 B of YB₂ (from B to Ta)."]}, "run_times": ["structure search with the learned potential PET-MAD and D3 (123 atoms): 197 s on 16 vCPUs (Intel Xeon).", "r²SCAN+rVV10 relaxation of a slab in our DFT code, 7 runs (60 to 123 atoms): 56 to 518 s each on 16 vCPUs (AMD EPYC, Intel Xeon).", "r²SCAN+rVV10 single point of a slab in our DFT code, 7 runs (60 to 123 atoms): 43 to 236 s each on 16 vCPUs (AMD EPYC)."]}